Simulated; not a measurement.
{"material": "amorphous Ti₀.₈Ga₀.₂O₁.₉ on GaAs", "family": "amorphous insulators on silicon, germanium and other cubic channels", "design": {"channel": "GaAs", "host": "Ti", "guest": "Ga", "share": 0.2, "nitrogen": 0}, "what": "one cell of amorphous Ti₀.₈Ga₀.₂O₁.₉", "formula": "Ga8Ti32O76", "method": "Quenched from the melt with the learned potential PET-MAD, which also gave the vibrations, and relaxed with its cell in r²SCAN (our DFT code). The gap with vibrations is from one snapshot, so its difference from the gap at rest is noisy. A gap is at Γ. It passes over one filled level for every 20 anions, and up to as many empty ones that are spread over fewer than ten atoms. The number of empty levels that are passed over is 0 in r²SCAN, 0 in HSE06, and in dielectric-dependent PBE0 0 at rest and 1 in the snapshot. So those four gaps may not all end on the same level. With no empty level passed over in each, and the same filled ones, the gaps would be 3.40, 4.60, 5.10 and 4.53 eV. Our DFT code is version 0.2.0, and VASP is version 6.6.1, in our patched build r10. PET-MAD gives forces in two ways, as the gradient of its energy and by a quicker direct prediction, which needn't agree with it. This cell was quenched with the gradient, and the glasses in the method's own check against measurements with the direct forces. The optical permittivity is from r²SCAN in VASP.", "check_against_measurements": {"summary": "This method failed its check, against internal photoemission from one group on 12 channels and photoemission from seven groups on silicon. Between channels, a change in the insulator's conduction edge over the channel's valence edge was 0.68 eV off (root mean square), where 0.5 was allowed and predicting no change gives 0.70. A change of insulator was 0.69 eV off for electrons, against 0.64, and 0.87 for holes, against 0.92. Without silica, both were about twice as far off as predicting no change. Against internal photoemission, the conduction edges of insulators other than silica lay 0.5 eV too low on silicon, on average, and 0.5 eV too high on germanium. Barriers for holes were 0.7 eV too high on average, and Al₂O₃'s and HfO₂'s on silicon 0.9 to 2.3 eV too high. Nine of the alloy channels weren't compared, SiGe among them. The channel's gap, which the barrier for electrons subtracts, is unchecked, as are the density, the permittivity and the bonds.", "properties": {}}, "caveats": ["By our own rule, a cell is partly crystallised if its cations' strongest Bragg peak is over half a perfect crystal's. Glassy ones have 0.15 to 0.4 of it, and some lie between.", "The hybrid's gaps of these glasses can miss those of real films by about 2 eV either way. Silica's is 9.9 eV against a measured 8.9 (Afanas'ev and Stesmans, 2000)."], "quench_ps": 14.7, "partly_crystallised": false, "density_g_cm3": 3.645, "optical_permittivity_zz": 4.489, "gap_ev": {"r2scan": 3.396, "hse06": 4.599, "dielectric_dependent_pbe0": 5.103, "dielectric_dependent_pbe0_with_vibrations": 4.739}, "cations": {"Ga": {"anions_around": 4.375, "median_bond_angstrom": 1.881}, "Ti": {"anions_around": 5.219, "median_bond_angstrom": 1.905}}, "largest_force_left_ev_angstrom": 0.048, "structure_from_learned_potential": {"lattice_angstrom": [[11.516, 0.0, 0.0], [0.0, 11.516, 0.0], [0.0, 0.0, 11.516]], "sites_fractional": [["O", 0.9462, 0.6697, 0.5224], ["O", 0.2348, 0.0914, 0.2221], ["O", 0.9859, 0.2236, 0.1867], ["O", 0.5233, 0.7687, 0.0131], ["O", 0.4745, 0.5932, 0.4321], ["O", 0.1524, 0.2043, 0.9937], ["O", 0.5169, 0.6781, 0.6305], ["Ti", 0.8997, 0.5757, 0.6348], ["O", 0.814, 0.3615, 0.0615], ["O", 0.8653, 0.5265, 0.8968], ["O", 0.5426, 0.6739, 0.2081], ["O", 0.8157, 0.0699, 0.2229], ["O", 0.3572, 0.2422, 0.0674], ["O", 0.9913, 0.9405, 0.5706], ["Ti", 0.0376, 0.3105, 0.7174], ["O", 0.1879, 0.9557, 0.0091], ["Ti", 0.0702, 0.8419, 0.0525], ["Ti", 0.2026, 0.5668, 0.0115], ["O", 0.9177, 0.6343, 0.2705], ["O", 0.1705, 0.7252, 0.1057], ["O", 0.2486, 0.1535, 0.5154], ["Ti", 0.3802, 0.5656, 0.5596], ["Ti", 0.2873, 0.173, 0.345], ["Ti", 0.7529, 0.9858, 0.0881], ["Ti", 0.8127, 0.2366, 0.1694], ["O", 0.1841, 0.3018, 0.7758], ["Ti", 0.4508, 0.1065, 0.7898], ["O", 0.7105, 0.796, 0.517], ["O", 0.6568, 0.9747, 0.6272], ["Ga", 0.937, 0.9954, 0.2928], ["Ti", 0.0043, 0.2639, 0.3291], ["Ti", 0.186, 0.4551, 0.3661], ["O", 0.0043, 0.9177, 0.1683], ["O", 0.4337, 0.2743, 0.8322], ["O", 0.2832, 0.4571, 0.4964], ["O", 0.1673, 0.2811, 0.3509], ["Ga", 0.5861, 0.8329, 0.1551], ["O", 0.33, 0.8241, 0.2854], ["O", 0.6028, 0.404, 0.4226], ["O", 0.2855, 0.6959, 0.5639], ["Ti", 0.6559, 0.1362, 0.5614], ["O", 0.6985, 0.2824, 0.6142], ["Ga", 0.2039, 0.738, 0.2628], ["O", 0.031, 0.1955, 0.6075], ["O", 0.2162, 0.9506, 0.5282], ["Ga", 0.1704, 0.7995, 0.5179], ["O", 0.8202, 0.4762, 0.5107], ["O", 0.7564, 0.1091, 0.7831], ["O", 0.7052, 0.5892, 0.0671], ["Ti", 0.3574, 0.0443, 0.5585], ["Ti", 0.0861, 0.0654, 0.5372], ["Ti", 0.2704, 0.2791, 0.9043], ["Ga", 0.9485, 0.7421, 0.3821], ["O", 0.3435, 0.5666, 0.7276], ["O", 0.3242, 0.0927, 0.9063], ["O", 0.8442, 0.3223, 0.3148], ["O", 0.9346, 0.2731, 0.8289], ["Ti", 0.247, 0.6864, 0.7414], ["O", 0.0228, 0.0977, 0.3882], ["O", 0.6545, 0.2446, 0.1992], ["Ti", 0.6752, 0.4264, 0.5648], ["Ti", 0.9996, 0.8538, 0.7383], ["O", 0.379, 0.5655, 0.066], ["O", 0.797, 0.0768, 0.5049], ["O", 0.5586, 0.0146, 0.8408], ["O", 0.5721, 0.5363, 0.8907], ["Ti", 0.9824, 0.6353, 0.913], ["Ga", 0.8155, 0.6792, 0.1513], ["O", 0.1071, 0.9842, 0.7619], ["O", 0.1551, 0.6237, 0.8677], ["O", 0.7221, 0.5568, 0.3034], ["O", 0.2994, 0.8102, 0.8218], ["O", 0.3952, 0.0524, 0.393], ["Ti", 0.2475, 0.11, 0.0646], ["O", 0.9332, 0.6836, 0.7596], ["Ga", 0.8622, 0.4867, 0.352], ["O", 0.2716, 0.42, 0.9714], ["Ti", 0.5675, 0.5513, 0.31], ["O", 0.7343, 0.5621, 0.6834], ["O", 0.6811, 0.3396, 0.8706], ["Ti", 0.8168, 0.9285, 0.5446], ["O", 0.8449, 0.8967, 0.7111], ["O", 0.5411, 0.46, 0.6646], ["O", 0.7508, 0.8249, 0.1564], ["O", 0.4521, 0.8892, 0.5312], ["O", 0.403, 0.2682, 0.2963], ["Ti", 0.3677, 0.3939, 0.1298], ["O", 0.0012, 0.4584, 0.6693], ["O", 0.3373, 0.0096, 0.7181], ["Ti", 0.7462, 0.466, 0.9701], ["O", 0.0387, 0.8213, 0.8928], ["Ti", 0.7101, 0.9487, 0.8055], ["O", 0.5128, 0.4367, 0.2048], ["O", 0.4893, 0.132, 0.6294], ["O", 0.2466, 0.4324, 0.2088], ["O", 0.8726, 0.8825, 0.3873], ["O", 0.0992, 0.8018, 0.374], ["Ti", 0.5879, 0.8258, 0.6009], ["Ti", 0.5633, 0.283, 0.3168], ["Ti", 0.4346, 0.8982, 0.369], ["Ti", 0.7967, 0.2185, 0.8812], ["O", 0.0604, 0.5285, 0.0309], ["Ga", 0.5388, 0.3895, 0.8078], ["O", 0.7802, 0.9234, 0.9372], ["O", 0.0222, 0.4346, 0.3697], ["O", 0.9327, 0.7171, 0.0401], ["O", 0.1976, 0.6031, 0.3376], ["O", 0.1131, 0.7637, 0.6641], ["O", 0.5678, 0.8902, 0.3034], ["Ti", 0.5268, 0.6238, 0.0502], ["Ti", 0.6067, 0.6286, 0.7478], ["O", 0.6047, 0.989, 0.0952], ["O", 0.7969, 0.1405, 0.0199], ["Ti", 0.2355, 0.9561, 0.8435], ["O", 0.5978, 0.1692, 0.4227], ["O", 0.643, 0.7865, 0.7627]]}, "structure_after_r2scan": {"lattice_angstrom": [[11.378, 0.076, -0.274], [0.076, 11.305, 0.088], [-0.274, 0.088, 11.716]], "sites_fractional": [["O", 0.9776, 0.6669, 0.5212], ["O", 0.2349, 0.083, 0.219], ["O", 0.9841, 0.2288, 0.1853], ["O", 0.4958, 0.7905, 0.0241], ["O", 0.4972, 0.6063, 0.4413], ["O", 0.1479, 0.1864, 0.991], ["O", 0.5318, 0.6703, 0.6641], ["Ti", 0.9053, 0.5722, 0.6209], ["O", 0.8113, 0.3855, 0.0685], ["O", 0.7934, 0.5732, 0.8867], ["O", 0.5252, 0.6812, 0.2127], ["O", 0.8159, 0.0735, 0.217], ["O", 0.3542, 0.2371, 0.0697], ["O", 0.0015, 0.9223, 0.5715], ["Ti", 0.0325, 0.2985, 0.7184], ["O", 0.1914, 0.9364, 0.0051], ["Ti", 0.0569, 0.832, 0.056], ["Ti", 0.1999, 0.5686, 0.0096], ["O", 0.9226, 0.6371, 0.2722], ["O", 0.1566, 0.7123, 0.1154], ["O", 0.2456, 0.1432, 0.5091], ["Ti", 0.3998, 0.5498, 0.5535], ["Ti", 0.2882, 0.1637, 0.3402], ["Ti", 0.7469, 0.9951, 0.0843], ["Ti", 0.812, 0.2467, 0.1635], ["O", 0.179, 0.293, 0.7808], ["Ti", 0.4557, 0.1182, 0.7875], ["O", 0.723, 0.7827, 0.5318], ["O", 0.6625, 0.9693, 0.626], ["Ga", 0.9351, 0.9908, 0.2917], ["Ti", 0.0054, 0.2639, 0.3277], ["Ti", 0.1915, 0.4528, 0.3616], ["O", 0.0079, 0.9152, 0.1723], ["O", 0.4236, 0.2852, 0.8319], ["O", 0.3066, 0.444, 0.4831], ["O", 0.1699, 0.2773, 0.349], ["Ga", 0.5732, 0.8531, 0.1561], ["O", 0.3301, 0.8306, 0.279], ["O", 0.6134, 0.4081, 0.4095], ["O", 0.3, 0.6841, 0.5682], ["Ti", 0.6643, 0.1383, 0.5695], ["O", 0.7203, 0.2882, 0.6077], ["Ga", 0.2015, 0.7425, 0.2678], ["O", 0.034, 0.1772, 0.6142], ["O", 0.223, 0.9359, 0.5427], ["Ga", 0.1689, 0.7819, 0.5285], ["O", 0.8168, 0.4961, 0.496], ["O", 0.7463, 0.1216, 0.7686], ["O", 0.673, 0.5964, 0.0669], ["Ti", 0.3597, 0.0353, 0.5632], ["Ti", 0.0921, 0.0568, 0.5342], ["Ti", 0.2683, 0.271, 0.9127], ["Ga", 0.9536, 0.7429, 0.3841], ["O", 0.3504, 0.5325, 0.7227], ["O", 0.3345, 0.0864, 0.9167], ["O", 0.8469, 0.3272, 0.3124], ["O", 0.931, 0.2776, 0.83], ["Ti", 0.2798, 0.684, 0.7406], ["O", 0.0223, 0.094, 0.3875], ["O", 0.6541, 0.251, 0.2005], ["Ti", 0.676, 0.4303, 0.5602], ["Ti", 0.0085, 0.8435, 0.7395], ["O", 0.3698, 0.5593, 0.0673], ["O", 0.8033, 0.0764, 0.5123], ["O", 0.5619, 0.014, 0.8369], ["O", 0.5557, 0.5407, 0.8777], ["Ti", 0.9391, 0.6488, 0.9118], ["Ga", 0.796, 0.6775, 0.1628], ["O", 0.1153, 0.9651, 0.7771], ["O", 0.2239, 0.6401, 0.8822], ["O", 0.7234, 0.569, 0.2824], ["O", 0.3371, 0.8171, 0.8041], ["O", 0.3968, 0.045, 0.4003], ["Ti", 0.2467, 0.0907, 0.0626], ["O", 0.9303, 0.6798, 0.7467], ["Ga", 0.8654, 0.492, 0.3467], ["O", 0.2532, 0.4128, 0.9792], ["Ti", 0.567, 0.5548, 0.3108], ["O", 0.7383, 0.5469, 0.6738], ["O", 0.6776, 0.3443, 0.8721], ["Ti", 0.8236, 0.9245, 0.5493], ["O", 0.8595, 0.9115, 0.7161], ["O", 0.5265, 0.4388, 0.631], ["O", 0.738, 0.8312, 0.1551], ["O", 0.459, 0.8797, 0.5377], ["O", 0.4002, 0.2631, 0.2899], ["Ti", 0.3579, 0.3876, 0.1357], ["O", 0.9998, 0.4474, 0.6605], ["O", 0.3311, 0.0326, 0.7207], ["Ti", 0.7151, 0.4683, 0.9726], ["O", 0.0223, 0.8029, 0.898], ["Ti", 0.7173, 0.9586, 0.804], ["O", 0.5024, 0.4386, 0.214], ["O", 0.495, 0.1318, 0.6326], ["O", 0.2324, 0.4333, 0.2042], ["O", 0.8688, 0.8818, 0.388], ["O", 0.1049, 0.8058, 0.3792], ["Ti", 0.5981, 0.8149, 0.6099], ["Ti", 0.5643, 0.2821, 0.3161], ["Ti", 0.4382, 0.8896, 0.3749], ["Ti", 0.7896, 0.2266, 0.8747], ["O", 0.0425, 0.5412, 0.9689], ["Ga", 0.471, 0.4309, 0.7799], ["O", 0.7874, 0.9375, 0.94], ["O", 0.0277, 0.435, 0.3717], ["O", 0.9121, 0.7194, 0.0513], ["O", 0.2094, 0.6049, 0.3439], ["O", 0.1336, 0.747, 0.6804], ["O", 0.5672, 0.8994, 0.3048], ["Ti", 0.5083, 0.6405, 0.0586], ["Ti", 0.648, 0.6318, 0.7714], ["O", 0.597, 0.0067, 0.0903], ["O", 0.7884, 0.1567, 0.0187], ["Ti", 0.2556, 0.9493, 0.849], ["O", 0.599, 0.172, 0.4307], ["O", 0.6713, 0.7921, 0.7718]]}, "run_times": ["r²SCAN and HSE06 on the channel's crystal in our DFT code (8 atoms): 46 s on 16 vCPUs (Intel Xeon).", "melt and quench of the insulator on the channel with PET-MAD, 10 runs (245 atoms): 866 to 1,186 s each on 16 vCPUs (Intel Xeon).", "r²SCAN relaxation of the stack in our DFT code, 10 runs (245 atoms): 267 to 731 s each on 16 vCPUs (Intel Xeon).", "melt, quench and vibrations of the glass with PET-MAD, on its energy's gradient, 6 runs (116 atoms): 4,272 to 4,612 s each on 4 vCPUs (AMD EPYC).", "r²SCAN relaxation of the glass in our DFT code, 6 runs (116 atoms): 158 to 660 s each on 16 vCPUs (AMD EPYC).", "levels of the glass in our DFT code, once with HSE06 and twice with dielectric-dependent PBE0, 6 runs (116 atoms): 365 to 1,112 s each on 16 vCPUs (AMD EPYC, Intel Xeon)."]}